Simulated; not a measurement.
{"material": "amorphous Hf₀.₆Nb₀.₄O₂.₂ on 4H-SiC", "family": "amorphous insulators on GaN and silicon carbide", "design": {"channel": "4H-SiC", "host": "Hf", "guest": "Nb", "share": 0.4, "nitrogen": 0}, "what": "one periodic stack of amorphous Hf₀.₆Nb₀.₄O₂.₂ and 4H-SiC(0001), with two interfaces", "formula": "Hf18Nb12C120H24O78Si120", "method": "Quenched from the melt with the learned potential PET-MAD, and partly relaxed in r²SCAN with the channel's inner planes held. The barriers use this stack's line-up, HSE06 edges for the channel, and dielectric-dependent PBE0 edges for the vibrating glass. The channel is two mirrored halves, whose backs are capped with hydrogen and face each other across a gap.", "check_against_measurements": {"summary": "Barriers for holes were compared with 18 photoemission values from three groups, mostly of simple oxides on GaN. A change of insulator within one group's values was 0.63 eV off, against 1.03 eV for predicting no change, but among the metal oxides alone it was hardly better than predicting no change. Barriers for electrons failed the same check (1.6 eV off, no better than no change), and oxynitrides, the interface's own dipole and the other properties are unchecked.", "properties": {"barrier for holes": {"bar": "missed, with an error in a change of 0.63 eV, where 0.5 was allowed and predicting no change gives 1.03", "least_change_taken_as_resolved": "0.65 eV"}}, "failed": {"barrier for electrons": "an error in a change of 1.63 eV, against a bar of 0.50 and 1.60 for predicting no change"}}, "known_limit": "Against 12 measured cases on GaN and SiC, ten of this method's conduction edges were within about 0.8 eV, as often high as low. MgO's was about 3 eV too low, and that of an oxide of Al and Ti 1.5 eV too high. So a change in the barrier for electrons between insulators was no better than predicting none.", "caveats": ["By our own rule, a cell is partly crystallised if its cations' strongest Bragg peak is over half a perfect crystal's. Glassy ones have 0.15 to 0.4 of it, and some lie between.", "The hybrid's gaps of these glasses can miss those of real films by about 2 eV either way. Silica's is 9.9 eV against a measured 8.9 (Afanas'ev and Stesmans, 2000), and MgO's barriers on GaN are 2.3 eV for holes and 0.1 for electrons, against a measured 1.2 and 2.8 (Supardan and colleagues, 2019)."], "against_photoemission": "This very pair wasn't compared. In the check's HfO₂ on 4H-SiC, the insulator's conduction edge over the channel's valence edge is 0.23 eV above one group's measured value, and the barrier for holes is 0.57 eV above one group's measured value. This design may miss by another amount.", "quench_ps": 14.1, "partly_crystallised": false, "strongest_bragg_peak_of_the_cations": 0.344, "barriers_ev": {"electrons": 0.046, "holes": 2.331}, "r2scan_gap_at_one_k_point_ev": 1.714, "largest_force_left_ev_angstrom": 0.096, "structure_from_learned_potential": {"lattice_angstrom": [[9.228, 5.328, 0.0], [-9.228, 5.328, 0.0], [0.0, 0.0, 46.102]], "sites_fractional": [["Si", 0.9975, 0.5032, 0.5946], ["Si", 0.163, 0.8337, 0.5954], ["Si", 0.996, 0.0056, 0.5948], ["Si", 0.166, 0.3367, 0.5944], ["Si", 0.3271, 0.6678, 0.5945], ["Si", 0.328, 0.1678, 0.5952], ["Si", 0.496, 0.506, 0.5949], ["Si", 0.6654, 0.8368, 0.5946], ["Si", 0.4968, 0.0034, 0.595], ["Si", 0.6621, 0.3344, 0.5945], ["Si", 0.8294, 0.6689, 0.5952], ["Si", 0.8247, 0.1681, 0.5956], ["C", 0.1628, 0.6687, 0.5803], ["C", 0.3293, 0.0008, 0.5815], ["C", 0.1632, 0.1693, 0.5805], ["C", 0.3301, 0.5029, 0.5804], ["C", 0.4966, 0.835, 0.5818], ["C", 0.4963, 0.3371, 0.5818], ["C", 0.6638, 0.6691, 0.5806], ["C", 0.8298, 0.0041, 0.5809], ["C", 0.6624, 0.1689, 0.5803], ["C", 0.8302, 0.5017, 0.5814], ["C", 0.9975, 0.837, 0.582], ["C", 0.9961, 0.3341, 0.5822], ["Si", 0.1661, 0.6671, 0.5398], ["Si", 0.3325, 0.9999, 0.5404], ["Si", 0.166, 0.167, 0.5399], ["Si", 0.3329, 0.5004, 0.5398], ["Si", 0.4994, 0.8336, 0.5404], ["Si", 0.4993, 0.3341, 0.5404], ["Si", 0.6661, 0.667, 0.54], ["Si", 0.8328, 0.0009, 0.5401], ["Si", 0.666, 0.1669, 0.5399], ["Si", 0.8328, 0.5002, 0.5402], ["Si", 0.9997, 0.8341, 0.5405], ["Si", 0.9991, 0.3331, 0.5404], ["C", 0.1667, 0.5, 0.5263], ["C", 0.3333, 0.8333, 0.5263], ["C", 0.1667, 1.0, 0.5263], ["C", 0.3333, 0.3333, 0.5263], ["C", 0.5, 0.6667, 0.5263], ["C", 0.5, 0.1667, 0.5263], ["C", 0.6667, 0.5, 0.5263], ["C", 0.8333, 0.8333, 0.5263], ["C", 0.6667, 1.0, 0.5263], ["C", 0.8333, 0.3333, 0.5263], ["C", 0.0, 0.6667, 0.5263], ["C", 0.0, 0.1667, 0.5263], ["Si", 0.1667, 0.5, 0.4852], ["Si", 0.3333, 0.8333, 0.4852], ["Si", 0.1667, 1.0, 0.4852], ["Si", 0.3333, 0.3333, 0.4852], ["Si", 0.5, 0.6667, 0.4852], ["Si", 0.5, 0.1667, 0.4852], ["Si", 0.6667, 0.5, 0.4852], ["Si", 0.8333, 0.8333, 0.4852], ["Si", 0.6667, 1.0, 0.4852], ["Si", 0.8333, 0.3333, 0.4852], ["Si", 0.0, 0.6667, 0.4852], ["Si", 0.0, 0.1667, 0.4852], ["C", 0.1667, 0.6667, 0.4715], ["C", 0.3333, 0.0, 0.4715], ["C", 0.1667, 0.1667, 0.4715], ["C", 0.3333, 0.5, 0.4715], ["C", 0.5, 0.8333, 0.4715], ["C", 0.5, 0.3333, 0.4715], ["C", 0.6667, 0.6667, 0.4715], ["C", 0.8333, 0.0, 0.4715], ["C", 0.6667, 0.1667, 0.4715], ["C", 0.8333, 0.5, 0.4715], ["C", 0.0, 0.8333, 0.4715], ["C", 0.0, 0.3333, 0.4715], ["Si", 0.1667, 0.6667, 0.4306], ["Si", 0.3333, 0.0, 0.4306], ["Si", 0.1667, 0.1667, 0.4306], ["Si", 0.3333, 0.5, 0.4306], ["Si", 0.5, 0.8333, 0.4306], ["Si", 0.5, 0.3333, 0.4306], ["Si", 0.6667, 0.6667, 0.4306], ["Si", 0.8333, 0.0, 0.4306], ["Si", 0.6667, 0.1667, 0.4306], ["Si", 0.8333, 0.5, 0.4306], ["Si", 0.0, 0.8333, 0.4306], ["Si", 0.0, 0.3333, 0.4306], ["C", 1.0, 0.5, 0.417], ["C", 0.1667, 0.8333, 0.417], ["C", 0.0, 0.0, 0.417], ["C", 0.1667, 0.3333, 0.417], ["C", 0.3333, 0.6667, 0.417], ["C", 0.3333, 0.1667, 0.417], ["C", 0.5, 0.5, 0.417], ["C", 0.6667, 0.8333, 0.417], ["C", 0.5, 1.0, 0.417], ["C", 0.6667, 0.3333, 0.417], ["C", 0.8333, 0.6667, 0.417], ["C", 0.8333, 0.1667, 0.417], ["Si", 1.0, 0.5, 0.376], ["Si", 0.1667, 0.8333, 0.376], ["Si", 0.0, 0.0, 0.376], ["Si", 0.1667, 0.3333, 0.376], ["Si", 0.3333, 0.6667, 0.376], ["Si", 0.3333, 0.1667, 0.376], ["Si", 0.5, 0.5, 0.376], ["Si", 0.6667, 0.8333, 0.376], ["Si", 0.5, 1.0, 0.376], ["Si", 0.6667, 0.3333, 0.376], ["Si", 0.8333, 0.6667, 0.376], ["Si", 0.8333, 0.1667, 0.376], ["C", 0.1667, 0.6667, 0.3623], ["C", 0.3333, 0.0, 0.3623], ["C", 0.1667, 0.1667, 0.3623], ["C", 0.3333, 0.5, 0.3623], ["C", 0.5, 0.8333, 0.3623], ["C", 0.5, 0.3333, 0.3623], ["C", 0.6667, 0.6667, 0.3623], ["C", 0.8333, 0.0, 0.3623], ["C", 0.6667, 0.1667, 0.3623], ["C", 0.8333, 0.5, 0.3623], ["C", 0.0, 0.8333, 0.3623], ["C", 0.0, 0.3333, 0.3623], ["H", 0.1667, 0.6667, 0.3391], ["H", 0.3333, 0.0, 0.3391], ["H", 0.1667, 0.1667, 0.3391], ["H", 0.3333, 0.5, 0.3391], ["H", 0.5, 0.8333, 0.3391], ["H", 0.5, 0.3333, 0.3391], ["H", 0.6667, 0.6667, 0.3391], ["H", 0.8333, 0.0, 0.3391], ["H", 0.6667, 0.1667, 0.3391], ["H", 0.8333, 0.5, 0.3391], ["H", 0.0, 0.8333, 0.3391], ["H", 0.0, 0.3333, 0.3391], ["Si", 0.003, 0.5027, 0.9989], ["Si", 0.1744, 0.8399, 0.999], ["Si", 0.0023, 0.0015, 0.9992], ["Si", 0.1679, 0.3357, 0.9997], ["Si", 0.3373, 0.6699, 0.0012], ["Si", 0.3356, 0.1739, 0.0021], ["Si", 0.5042, 0.5049, 0.9991], ["Si", 0.67, 0.8387, 0.001], ["Si", 0.5042, 0.0058, 0.9997], ["Si", 0.6661, 0.3384, 0.9995], ["Si", 0.8391, 0.67, 0.0009], ["Si", 0.8343, 0.1695, 0.0007], ["C", 0.1693, 0.67, 0.0131], ["C", 0.3378, 0.0058, 0.0136], ["C", 0.166, 0.1689, 0.0136], ["C", 0.3365, 0.5023, 0.0135], ["C", 0.502, 0.8376, 0.0139], ["C", 0.503, 0.34, 0.0143], ["C", 0.67, 0.6705, 0.0133], ["C", 0.8366, 0.0034, 0.0138], ["C", 0.6681, 0.1716, 0.0134], ["C", 0.8359, 0.5009, 0.0132], ["C", 0.0059, 0.8373, 0.0133], ["C", 0.0016, 0.3361, 0.0133], ["Si", 0.1667, 0.6671, 0.0543], ["Si", 0.3341, 0.0007, 0.0546], ["Si", 0.166, 0.1669, 0.0546], ["Si", 0.334, 0.5001, 0.0545], ["Si", 0.5001, 0.8341, 0.0548], ["Si", 0.5009, 0.335, 0.0549], ["Si", 0.6669, 0.6669, 0.0545], ["Si", 0.8342, 0.0006, 0.0546], ["Si", 0.6667, 0.1677, 0.0545], ["Si", 0.8338, 0.4996, 0.0543], ["Si", 0.0014, 0.8342, 0.0544], ["Si", 0.0002, 0.3339, 0.0544], ["C", 0.1667, 0.5, 0.0682], ["C", 0.3333, 0.8333, 0.0682], ["C", 0.1667, 1.0, 0.0682], ["C", 0.3333, 0.3333, 0.0682], ["C", 0.5, 0.6667, 0.0682], ["C", 0.5, 0.1667, 0.0682], ["C", 0.6667, 0.5, 0.0682], ["C", 0.8333, 0.8333, 0.0682], ["C", 0.6667, 1.0, 0.0682], ["C", 0.8333, 0.3333, 0.0682], ["C", 0.0, 0.6667, 0.0682], ["C", 0.0, 0.1667, 0.0682], ["Si", 0.1667, 0.5, 0.1092], ["Si", 0.3333, 0.8333, 0.1092], ["Si", 0.1667, 1.0, 0.1092], ["Si", 0.3333, 0.3333, 0.1092], ["Si", 0.5, 0.6667, 0.1092], ["Si", 0.5, 0.1667, 0.1092], ["Si", 0.6667, 0.5, 0.1092], ["Si", 0.8333, 0.8333, 0.1092], ["Si", 0.6667, 1.0, 0.1092], ["Si", 0.8333, 0.3333, 0.1092], ["Si", 0.0, 0.6667, 0.1092], ["Si", 0.0, 0.1667, 0.1092], ["C", 0.1667, 0.6667, 0.1229], ["C", 0.3333, 0.0, 0.1229], ["C", 0.1667, 0.1667, 0.1229], ["C", 0.3333, 0.5, 0.1229], ["C", 0.5, 0.8333, 0.1229], ["C", 0.5, 0.3333, 0.1229], ["C", 0.6667, 0.6667, 0.1229], ["C", 0.8333, 0.0, 0.1229], ["C", 0.6667, 0.1667, 0.1229], ["C", 0.8333, 0.5, 0.1229], ["C", 0.0, 0.8333, 0.1229], ["C", 0.0, 0.3333, 0.1229], ["Si", 0.1667, 0.6667, 0.1639], ["Si", 0.3333, 0.0, 0.1639], ["Si", 0.1667, 0.1667, 0.1639], ["Si", 0.3333, 0.5, 0.1639], ["Si", 0.5, 0.8333, 0.1639], ["Si", 0.5, 0.3333, 0.1639], ["Si", 0.6667, 0.6667, 0.1639], ["Si", 0.8333, 0.0, 0.1639], ["Si", 0.6667, 0.1667, 0.1639], ["Si", 0.8333, 0.5, 0.1639], ["Si", 0.0, 0.8333, 0.1639], ["Si", 0.0, 0.3333, 0.1639], ["C", 1.0, 0.5, 0.1774], ["C", 0.1667, 0.8333, 0.1774], ["C", 0.0, 0.0, 0.1774], ["C", 0.1667, 0.3333, 0.1774], ["C", 0.3333, 0.6667, 0.1774], ["C", 0.3333, 0.1667, 0.1774], ["C", 0.5, 0.5, 0.1774], ["C", 0.6667, 0.8333, 0.1774], ["C", 0.5, 1.0, 0.1774], ["C", 0.6667, 0.3333, 0.1774], ["C", 0.8333, 0.6667, 0.1774], ["C", 0.8333, 0.1667, 0.1774], ["Si", 1.0, 0.5, 0.2185], ["Si", 0.1667, 0.8333, 0.2185], ["Si", 0.0, 0.0, 0.2185], ["Si", 0.1667, 0.3333, 0.2185], ["Si", 0.3333, 0.6667, 0.2185], ["Si", 0.3333, 0.1667, 0.2185], ["Si", 0.5, 0.5, 0.2185], ["Si", 0.6667, 0.8333, 0.2185], ["Si", 0.5, 1.0, 0.2185], ["Si", 0.6667, 0.3333, 0.2185], ["Si", 0.8333, 0.6667, 0.2185], ["Si", 0.8333, 0.1667, 0.2185], ["C", 0.1667, 0.6667, 0.2321], ["C", 0.3333, 0.0, 0.2321], ["C", 0.1667, 0.1667, 0.2321], ["C", 0.3333, 0.5, 0.2321], ["C", 0.5, 0.8333, 0.2321], ["C", 0.5, 0.3333, 0.2321], ["C", 0.6667, 0.6667, 0.2321], ["C", 0.8333, 0.0, 0.2321], ["C", 0.6667, 0.1667, 0.2321], ["C", 0.8333, 0.5, 0.2321], ["C", 0.0, 0.8333, 0.2321], ["C", 0.0, 0.3333, 0.2321], ["H", 0.1667, 0.6667, 0.2553], ["H", 0.3333, 0.0, 0.2553], ["H", 0.1667, 0.1667, 0.2553], ["H", 0.3333, 0.5, 0.2553], ["H", 0.5, 0.8333, 0.2553], ["H", 0.5, 0.3333, 0.2553], ["H", 0.6667, 0.6667, 0.2553], ["H", 0.8333, 0.0, 0.2553], ["H", 0.6667, 0.1667, 0.2553], ["H", 0.8333, 0.5, 0.2553], ["H", 0.0, 0.8333, 0.2553], ["H", 0.0, 0.3333, 0.2553], ["O", 0.4841, 0.6721, 0.6782], ["O", 0.7397, 0.714, 0.8101], ["O", 0.2563, 0.7533, 0.7814], ["Nb", 0.3003, 0.0052, 0.7042], ["O", 0.1675, 0.4229, 0.8637], ["O", 0.491, 0.5278, 0.6306], ["O", 0.644, 0.0108, 0.6796], ["O", 0.2018, 0.8543, 0.9639], ["O", 0.6572, 0.5261, 0.6852], ["O", 0.2024, 0.6802, 0.9168], ["O", 0.7013, 0.9677, 0.8352], ["Hf", 0.6774, 0.6741, 0.6576], ["O", 0.4622, 0.1388, 0.6812], ["O", 0.1828, 0.3449, 0.6303], ["Nb", 0.6102, 0.7714, 0.824], ["O", 0.8156, 0.0034, 0.9145], ["Hf", 0.4731, 0.9205, 0.768], ["Hf", 0.0962, 0.7047, 0.8831], ["O", 0.3118, 0.1647, 0.6298], ["O", 0.5248, 0.1911, 0.8642], ["O", 0.1858, 0.5423, 0.6785], ["O", 0.6793, 0.0402, 0.7797], ["Hf", 0.9535, 0.9343, 0.9234], ["O", 0.3642, 0.3163, 0.9067], ["Nb", 0.32, 0.509, 0.6591], ["Nb", 0.624, 0.1748, 0.658], ["O", 0.9756, 0.6251, 0.6846], ["O", 0.9186, 0.511, 0.8963], ["O", 0.7352, 0.495, 0.8487], ["Nb", 0.4777, 0.2981, 0.9367], ["O", 0.0179, 0.5066, 0.9632], ["O", 0.3631, 0.5507, 0.9134], ["Hf", 0.2028, 0.8418, 0.8176], ["O", 0.1837, 0.679, 0.8446], ["O", 0.3451, 0.1994, 0.9671], ["Nb", 0.8584, 0.6306, 0.823], ["O", 0.7238, 0.7073, 0.9181], ["O", 0.3091, 0.3562, 0.6798], ["Nb", 0.4274, 0.326, 0.7492], ["O", 0.1125, 0.0642, 0.8992], ["Hf", 0.3408, 0.8908, 0.9315], ["O", 0.4342, 0.3081, 0.7889], ["Nb", 0.7661, 0.1549, 0.813], ["O", 0.6448, 0.4139, 0.91], ["O", 0.8621, 0.297, 0.8505], ["O", 0.9875, 0.77, 0.9114], ["Hf", 0.3036, 0.1173, 0.8819], ["O", 0.0355, 0.794, 0.7907], ["O", 0.001, 0.159, 0.6792], ["O", 0.3065, 0.6538, 0.6299], ["O", 0.7129, 0.1933, 0.9098], ["O", 0.8023, 0.161, 0.6313], ["Hf", 0.7306, 0.3316, 0.8763], ["O", 0.5096, 0.5115, 0.9626], ["O", 0.1586, 0.8456, 0.7321], ["Nb", 0.2898, 0.578, 0.7644], ["O", 0.6803, 0.8422, 0.6299], ["O", 0.8793, 0.5867, 0.7437], ["O", 0.9975, 0.7626, 0.8481], ["O", 0.8182, 0.6663, 0.6301], ["Hf", 0.3559, 0.4526, 0.8729], ["Hf", 0.8205, 0.5852, 0.9272], ["Hf", 0.8275, 0.0177, 0.6603], ["O", 0.6063, 0.382, 0.736], ["O", 0.9932, 0.0259, 0.6304], ["O", 0.0013, 0.9962, 0.964], ["O", 0.1212, 0.5464, 0.7469], ["O", 0.5077, 0.6426, 0.8537], ["O", 0.4663, 0.9904, 0.729], ["O", 0.343, 0.6657, 0.9647], ["Hf", 0.1845, 0.5106, 0.94], ["O", 0.7853, 0.8432, 0.6823], ["Hf", 0.4785, 0.8387, 0.6988], ["O", 0.4391, 0.7467, 0.7401], ["Hf", 0.4505, 0.196, 0.8226], ["O", 0.3605, 0.295, 0.8505], ["O", 0.1698, 0.35, 0.9645], ["Hf", 0.7808, 0.4786, 0.7055], ["O", 0.1547, 0.813, 0.631], ["O", 0.5124, 0.0076, 0.9639], ["O", 0.2641, 0.9088, 0.8913], ["O", 0.951, 0.5338, 0.8082], ["Hf", 0.5467, 0.6912, 0.9351], ["Hf", 0.0651, 0.4431, 0.8291], ["O", 0.8474, 0.6664, 0.9661], ["O", 0.5046, 0.019, 0.6302], ["Nb", 0.1161, 0.6588, 0.6582], ["O", 0.6552, 0.3199, 0.6301], ["O", 0.0041, 0.5152, 0.6303], ["O", 0.5181, 0.8648, 0.9206], ["O", 0.4233, 0.1165, 0.9209], ["O", 0.3003, 0.8312, 0.6844], ["O", 0.2565, 0.0252, 0.8401], ["O", 0.6567, 0.2456, 0.8117], ["O", 0.4871, 0.748, 0.7944], ["O", 0.8206, 0.1612, 0.9652], ["O", 0.3504, 0.455, 0.747], ["Nb", 0.6962, 0.0525, 0.9338], ["Nb", 0.0639, 0.6971, 0.7566], ["O", 0.3087, 0.1426, 0.7344], ["O", 0.956, 0.2629, 0.8025], ["O", 0.7591, 0.3051, 0.6856], ["O", 0.3992, 0.0068, 0.7995], ["O", 0.6495, 0.346, 0.9638], ["Hf", 0.1683, 0.1692, 0.6584], ["O", 0.1603, 0.0069, 0.683], ["O", 0.6641, 0.8438, 0.9656], ["O", 0.228, 0.4932, 0.8005]]}, "structure_after_r2scan": {"lattice_angstrom": [[9.228, 5.328, 0.0], [-9.228, 5.328, 0.0], [0.0, 0.0, 46.102]], "sites_fractional": [["Si", 0.9976, 0.5015, 0.5943], ["Si", 0.1648, 0.8312, 0.5949], ["Si", 0.9961, 0.0009, 0.5945], ["Si", 0.1643, 0.3307, 0.5939], ["Si", 0.3261, 0.6628, 0.5946], ["Si", 0.3275, 0.1636, 0.5947], ["Si", 0.4951, 0.5009, 0.5944], ["Si", 0.6654, 0.8334, 0.5942], ["Si", 0.4975, 0.0016, 0.5945], ["Si", 0.6624, 0.332, 0.5939], ["Si", 0.8277, 0.6659, 0.5955], ["Si", 0.8262, 0.1662, 0.5949], ["C", 0.1635, 0.666, 0.5802], ["C", 0.3299, 0.9983, 0.5811], ["C", 0.1626, 0.1649, 0.5803], ["C", 0.3292, 0.4987, 0.5805], ["C", 0.4962, 0.8318, 0.5822], ["C", 0.4957, 0.3333, 0.5816], ["C", 0.6628, 0.6659, 0.5806], ["C", 0.8302, 0.0012, 0.5809], ["C", 0.6635, 0.1669, 0.58], ["C", 0.8301, 0.5, 0.5815], ["C", 0.9973, 0.833, 0.5822], ["C", 0.9966, 0.3325, 0.5821], ["Si", 0.1662, 0.6667, 0.5397], ["Si", 0.3326, 0.9994, 0.5401], ["Si", 0.1659, 0.1662, 0.5397], ["Si", 0.3327, 0.4998, 0.5398], ["Si", 0.4991, 0.8328, 0.5404], ["Si", 0.4991, 0.3334, 0.5402], ["Si", 0.6659, 0.6663, 0.5399], ["Si", 0.8329, 0.0004, 0.54], ["Si", 0.6662, 0.1666, 0.5397], ["Si", 0.8328, 0.5002, 0.5402], ["Si", 0.9996, 0.8332, 0.5405], ["Si", 0.9992, 0.333, 0.5403], ["C", 0.1667, 0.5, 0.5263], ["C", 0.3333, 0.8333, 0.5263], ["C", 0.1667, 1.0, 0.5263], ["C", 0.3333, 0.3333, 0.5263], ["C", 0.5, 0.6667, 0.5263], ["C", 0.5, 0.1667, 0.5263], ["C", 0.6667, 0.5, 0.5263], ["C", 0.8333, 0.8333, 0.5263], ["C", 0.6667, 1.0, 0.5263], ["C", 0.8333, 0.3333, 0.5263], ["C", 0.0, 0.6667, 0.5263], ["C", 0.0, 0.1667, 0.5263], ["Si", 0.1667, 0.5, 0.4852], ["Si", 0.3333, 0.8333, 0.4852], ["Si", 0.1667, 1.0, 0.4852], ["Si", 0.3333, 0.3333, 0.4852], ["Si", 0.5, 0.6667, 0.4852], ["Si", 0.5, 0.1667, 0.4852], ["Si", 0.6667, 0.5, 0.4852], ["Si", 0.8333, 0.8333, 0.4852], ["Si", 0.6667, 1.0, 0.4852], ["Si", 0.8333, 0.3333, 0.4852], ["Si", 0.0, 0.6667, 0.4852], ["Si", 0.0, 0.1667, 0.4852], ["C", 0.1667, 0.6667, 0.4715], ["C", 0.3333, 0.0, 0.4715], ["C", 0.1667, 0.1667, 0.4715], ["C", 0.3333, 0.5, 0.4715], ["C", 0.5, 0.8333, 0.4715], ["C", 0.5, 0.3333, 0.4715], ["C", 0.6667, 0.6667, 0.4715], ["C", 0.8333, 0.0, 0.4715], ["C", 0.6667, 0.1667, 0.4715], ["C", 0.8333, 0.5, 0.4715], ["C", 0.0, 0.8333, 0.4715], ["C", 0.0, 0.3333, 0.4715], ["Si", 0.1667, 0.6667, 0.4306], ["Si", 0.3333, 0.0, 0.4306], ["Si", 0.1667, 0.1667, 0.4306], ["Si", 0.3333, 0.5, 0.4306], ["Si", 0.5, 0.8333, 0.4306], ["Si", 0.5, 0.3333, 0.4306], ["Si", 0.6667, 0.6667, 0.4306], ["Si", 0.8333, 0.0, 0.4306], ["Si", 0.6667, 0.1667, 0.4306], ["Si", 0.8333, 0.5, 0.4306], ["Si", 0.0, 0.8333, 0.4306], ["Si", 0.0, 0.3333, 0.4306], ["C", 1.0, 0.5, 0.417], ["C", 0.1667, 0.8333, 0.417], ["C", 0.0, 0.0, 0.417], ["C", 0.1667, 0.3333, 0.417], ["C", 0.3333, 0.6667, 0.417], ["C", 0.3333, 0.1667, 0.417], ["C", 0.5, 0.5, 0.417], ["C", 0.6667, 0.8333, 0.417], ["C", 0.5, 1.0, 0.417], ["C", 0.6667, 0.3333, 0.417], ["C", 0.8333, 0.6667, 0.417], ["C", 0.8333, 0.1667, 0.417], ["Si", 1.0, 0.5, 0.376], ["Si", 0.1667, 0.8333, 0.376], ["Si", 0.0, 0.0, 0.376], ["Si", 0.1667, 0.3333, 0.376], ["Si", 0.3333, 0.6667, 0.376], ["Si", 0.3333, 0.1667, 0.376], ["Si", 0.5, 0.5, 0.376], ["Si", 0.6667, 0.8333, 0.376], ["Si", 0.5, 1.0, 0.376], ["Si", 0.6667, 0.3333, 0.376], ["Si", 0.8333, 0.6667, 0.376], ["Si", 0.8333, 0.1667, 0.376], ["C", 0.1667, 0.6667, 0.3623], ["C", 0.3333, 0.0, 0.3623], ["C", 0.1667, 0.1667, 0.3623], ["C", 0.3333, 0.5, 0.3623], ["C", 0.5, 0.8333, 0.3623], ["C", 0.5, 0.3333, 0.3623], ["C", 0.6667, 0.6667, 0.3623], ["C", 0.8333, 0.0, 0.3623], ["C", 0.6667, 0.1667, 0.3623], ["C", 0.8333, 0.5, 0.3623], ["C", 0.0, 0.8333, 0.3623], ["C", 0.0, 0.3333, 0.3623], ["H", 0.1667, 0.6667, 0.3391], ["H", 0.3333, 0.0, 0.3391], ["H", 0.1667, 0.1667, 0.3391], ["H", 0.3333, 0.5, 0.3391], ["H", 0.5, 0.8333, 0.3391], ["H", 0.5, 0.3333, 0.3391], ["H", 0.6667, 0.6667, 0.3391], ["H", 0.8333, 0.0, 0.3391], ["H", 0.6667, 0.1667, 0.3391], ["H", 0.8333, 0.5, 0.3391], ["H", 0.0, 0.8333, 0.3391], ["H", 0.0, 0.3333, 0.3391], ["Si", 0.0023, 0.4986, 0.9995], ["Si", 0.1745, 0.8364, 0.9987], ["Si", 0.002, 0.9968, 0.9989], ["Si", 0.1681, 0.3321, 0.0001], ["Si", 0.3361, 0.6639, 0.0003], ["Si", 0.3378, 0.1699, 0.0016], ["Si", 0.5045, 0.4997, 0.999], ["Si", 0.67, 0.8347, 0.0008], ["Si", 0.5047, 0.0011, 1.0], ["Si", 0.6691, 0.335, 0.0005], ["Si", 0.8395, 0.6689, 0.9995], ["Si", 0.8351, 0.1654, 0.001], ["C", 0.1694, 0.6661, 0.0126], ["C", 0.3381, 0.002, 0.0134], ["C", 0.1675, 0.1655, 0.013], ["C", 0.337, 0.4985, 0.0133], ["C", 0.5012, 0.8324, 0.0136], ["C", 0.5043, 0.3361, 0.0142], ["C", 0.6706, 0.6671, 0.0129], ["C", 0.8369, 0.9997, 0.0138], ["C", 0.6691, 0.1681, 0.0136], ["C", 0.837, 0.5007, 0.0131], ["C", 0.0058, 0.8334, 0.0131], ["C", 0.0019, 0.3332, 0.0135], ["Si", 0.1668, 0.6665, 0.0542], ["Si", 0.334, 0.0001, 0.0545], ["Si", 0.1662, 0.1661, 0.0544], ["Si", 0.3342, 0.4997, 0.0544], ["Si", 0.4998, 0.8329, 0.0546], ["Si", 0.5009, 0.3343, 0.0549], ["Si", 0.6672, 0.6665, 0.0543], ["Si", 0.8341, 0.9997, 0.0546], ["Si", 0.6666, 0.1669, 0.0546], ["Si", 0.8341, 0.5001, 0.0544], ["Si", 0.0012, 0.8333, 0.0542], ["Si", 0.0002, 0.3334, 0.0545], ["C", 0.1667, 0.5, 0.0682], ["C", 0.3333, 0.8333, 0.0682], ["C", 0.1667, 1.0, 0.0682], ["C", 0.3333, 0.3333, 0.0682], ["C", 0.5, 0.6667, 0.0682], ["C", 0.5, 0.1667, 0.0682], ["C", 0.6667, 0.5, 0.0682], ["C", 0.8333, 0.8333, 0.0682], ["C", 0.6667, 1.0, 0.0682], ["C", 0.8333, 0.3333, 0.0682], ["C", 0.0, 0.6667, 0.0682], ["C", 0.0, 0.1667, 0.0682], ["Si", 0.1667, 0.5, 0.1092], ["Si", 0.3333, 0.8333, 0.1092], ["Si", 0.1667, 1.0, 0.1092], ["Si", 0.3333, 0.3333, 0.1092], ["Si", 0.5, 0.6667, 0.1092], ["Si", 0.5, 0.1667, 0.1092], ["Si", 0.6667, 0.5, 0.1092], ["Si", 0.8333, 0.8333, 0.1092], ["Si", 0.6667, 1.0, 0.1092], ["Si", 0.8333, 0.3333, 0.1092], ["Si", 0.0, 0.6667, 0.1092], ["Si", 0.0, 0.1667, 0.1092], ["C", 0.1667, 0.6667, 0.1229], ["C", 0.3333, 0.0, 0.1229], ["C", 0.1667, 0.1667, 0.1229], ["C", 0.3333, 0.5, 0.1229], ["C", 0.5, 0.8333, 0.1229], ["C", 0.5, 0.3333, 0.1229], ["C", 0.6667, 0.6667, 0.1229], ["C", 0.8333, 0.0, 0.1229], ["C", 0.6667, 0.1667, 0.1229], ["C", 0.8333, 0.5, 0.1229], ["C", 0.0, 0.8333, 0.1229], ["C", 0.0, 0.3333, 0.1229], ["Si", 0.1667, 0.6667, 0.1639], ["Si", 0.3333, 0.0, 0.1639], ["Si", 0.1667, 0.1667, 0.1639], ["Si", 0.3333, 0.5, 0.1639], ["Si", 0.5, 0.8333, 0.1639], ["Si", 0.5, 0.3333, 0.1639], ["Si", 0.6667, 0.6667, 0.1639], ["Si", 0.8333, 0.0, 0.1639], ["Si", 0.6667, 0.1667, 0.1639], ["Si", 0.8333, 0.5, 0.1639], ["Si", 0.0, 0.8333, 0.1639], ["Si", 0.0, 0.3333, 0.1639], ["C", 1.0, 0.5, 0.1774], ["C", 0.1667, 0.8333, 0.1774], ["C", 0.0, 0.0, 0.1774], ["C", 0.1667, 0.3333, 0.1774], ["C", 0.3333, 0.6667, 0.1774], ["C", 0.3333, 0.1667, 0.1774], ["C", 0.5, 0.5, 0.1774], ["C", 0.6667, 0.8333, 0.1774], ["C", 0.5, 1.0, 0.1774], ["C", 0.6667, 0.3333, 0.1774], ["C", 0.8333, 0.6667, 0.1774], ["C", 0.8333, 0.1667, 0.1774], ["Si", 1.0, 0.5, 0.2185], ["Si", 0.1667, 0.8333, 0.2185], ["Si", 0.0, 0.0, 0.2185], ["Si", 0.1667, 0.3333, 0.2185], ["Si", 0.3333, 0.6667, 0.2185], ["Si", 0.3333, 0.1667, 0.2185], ["Si", 0.5, 0.5, 0.2185], ["Si", 0.6667, 0.8333, 0.2185], ["Si", 0.5, 1.0, 0.2185], ["Si", 0.6667, 0.3333, 0.2185], ["Si", 0.8333, 0.6667, 0.2185], ["Si", 0.8333, 0.1667, 0.2185], ["C", 0.1667, 0.6667, 0.2321], ["C", 0.3333, 0.0, 0.2321], ["C", 0.1667, 0.1667, 0.2321], ["C", 0.3333, 0.5, 0.2321], ["C", 0.5, 0.8333, 0.2321], ["C", 0.5, 0.3333, 0.2321], ["C", 0.6667, 0.6667, 0.2321], ["C", 0.8333, 0.0, 0.2321], ["C", 0.6667, 0.1667, 0.2321], ["C", 0.8333, 0.5, 0.2321], ["C", 0.0, 0.8333, 0.2321], ["C", 0.0, 0.3333, 0.2321], ["H", 0.1667, 0.6667, 0.2553], ["H", 0.3333, 0.0, 0.2553], ["H", 0.1667, 0.1667, 0.2553], ["H", 0.3333, 0.5, 0.2553], ["H", 0.5, 0.8333, 0.2553], ["H", 0.5, 0.3333, 0.2553], ["H", 0.6667, 0.6667, 0.2553], ["H", 0.8333, 0.0, 0.2553], ["H", 0.6667, 0.1667, 0.2553], ["H", 0.8333, 0.5, 0.2553], ["H", 0.0, 0.8333, 0.2553], ["H", 0.0, 0.3333, 0.2553], ["O", 0.4649, 0.6423, 0.6773], ["O", 0.7523, 0.6848, 0.8105], ["O", 0.274, 0.7268, 0.7836], ["Nb", 0.3214, 0.9801, 0.7041], ["O", 0.1713, 0.3852, 0.8636], ["O", 0.4881, 0.5161, 0.6305], ["O", 0.65, 0.0215, 0.6776], ["O", 0.2, 0.8469, 0.9635], ["O", 0.6785, 0.5414, 0.6869], ["O", 0.2094, 0.6705, 0.9187], ["O", 0.7115, 0.9386, 0.8353], ["Hf", 0.6603, 0.6604, 0.6574], ["O", 0.4681, 0.1361, 0.6821], ["O", 0.1759, 0.328, 0.6298], ["Nb", 0.6236, 0.7439, 0.8242], ["O", 0.8382, 0.0008, 0.9166], ["Hf", 0.4842, 0.8979, 0.7679], ["Hf", 0.0952, 0.6786, 0.8849], ["O", 0.3098, 0.1544, 0.6294], ["O", 0.5415, 0.1747, 0.8646], ["O", 0.1686, 0.5152, 0.6773], ["O", 0.6888, 0.0105, 0.7801], ["Hf", 0.9323, 0.8799, 0.9262], ["O", 0.3743, 0.2988, 0.9066], ["Nb", 0.3013, 0.4801, 0.6589], ["Nb", 0.6254, 0.1745, 0.6574], ["O", 0.9914, 0.6324, 0.6838], ["O", 0.9513, 0.4662, 0.9016], ["O", 0.7668, 0.4788, 0.8511], ["Nb", 0.4895, 0.2834, 0.9358], ["O", 0.0017, 0.4951, 0.9627], ["O", 0.3575, 0.5279, 0.9128], ["Hf", 0.2172, 0.815, 0.8193], ["O", 0.1839, 0.6434, 0.8464], ["O", 0.3573, 0.193, 0.9664], ["Nb", 0.8759, 0.6086, 0.8232], ["O", 0.7165, 0.716, 0.9155], ["O", 0.302, 0.3312, 0.6793], ["Nb", 0.4468, 0.3017, 0.7503], ["O", 0.1015, 0.0085, 0.9005], ["Hf", 0.3474, 0.8767, 0.9329], ["O", 0.4611, 0.2875, 0.79], ["Nb", 0.7756, 0.1271, 0.8133], ["O", 0.67, 0.4023, 0.9118], ["O", 0.8713, 0.2712, 0.8507], ["O", 0.9638, 0.7094, 0.9125], ["Hf", 0.2934, 0.0854, 0.8831], ["O", 0.0551, 0.7708, 0.7916], ["O", 0.9976, 0.1266, 0.6805], ["O", 0.3023, 0.6412, 0.63], ["O", 0.7142, 0.1702, 0.9111], ["O", 0.8077, 0.1588, 0.6308], ["Hf", 0.7438, 0.3056, 0.8776], ["O", 0.5118, 0.5012, 0.9626], ["O", 0.1864, 0.8194, 0.7338], ["Nb", 0.3123, 0.5555, 0.766], ["O", 0.6812, 0.8369, 0.6299], ["O", 0.9026, 0.5681, 0.7434], ["O", 0.0138, 0.7436, 0.8482], ["O", 0.81, 0.6639, 0.6306], ["Hf", 0.3626, 0.4283, 0.8727], ["Hf", 0.8528, 0.5216, 0.9358], ["Hf", 0.8236, 0.0138, 0.6589], ["O", 0.623, 0.3703, 0.7347], ["O", 0.9917, 0.0139, 0.6304], ["O", 0.9976, 0.9822, 0.9639], ["O", 0.1437, 0.5237, 0.7481], ["O", 0.5134, 0.613, 0.8528], ["O", 0.4936, 0.975, 0.7287], ["O", 0.3359, 0.6531, 0.9638], ["Hf", 0.1821, 0.4908, 0.9372], ["O", 0.7222, 0.8342, 0.6858], ["Hf", 0.5245, 0.8295, 0.6991], ["O", 0.4559, 0.7265, 0.7405], ["Hf", 0.4602, 0.1685, 0.8241], ["O", 0.3627, 0.2657, 0.8514], ["O", 0.1664, 0.3439, 0.9647], ["Hf", 0.7996, 0.4808, 0.7044], ["O", 0.164, 0.8123, 0.6307], ["O", 0.5148, 0.9993, 0.9643], ["O", 0.2663, 0.8824, 0.8916], ["O", 0.9632, 0.5087, 0.8072], ["Hf", 0.5455, 0.6757, 0.9351], ["Hf", 0.0746, 0.4158, 0.8294], ["O", 0.8489, 0.6678, 0.9639], ["O", 0.5077, 0.0205, 0.6296], ["Nb", 0.1296, 0.6576, 0.6572], ["O", 0.6558, 0.3193, 0.6295], ["O", 0.0055, 0.5165, 0.63], ["O", 0.5237, 0.853, 0.9206], ["O", 0.4263, 0.0987, 0.9205], ["O", 0.3307, 0.8202, 0.684], ["O", 0.2674, 0.9988, 0.8413], ["O", 0.6673, 0.2177, 0.8118], ["O", 0.5027, 0.7178, 0.7941], ["O", 0.825, 0.1563, 0.9657], ["O", 0.3683, 0.4302, 0.7487], ["Nb", 0.7069, 0.0315, 0.9351], ["Nb", 0.0844, 0.6707, 0.7579], ["O", 0.3325, 0.1177, 0.736], ["O", 0.9643, 0.2365, 0.8023], ["O", 0.7716, 0.3123, 0.6829], ["O", 0.4108, 0.9806, 0.8007], ["O", 0.6689, 0.3479, 0.9642], ["Hf", 0.1671, 0.1381, 0.6599], ["O", 0.1746, 0.9831, 0.6845], ["O", 0.6667, 0.8372, 0.9652], ["O", 0.2416, 0.466, 0.8017]]}, "definitions": "The barrier for holes is the channel's valence edge less the insulator's, and that for electrons is the insulator's conduction edge less the channel's. By our own rule, the glass's valence edge passes over one filled level for every 20 anions, which in oxides usually puts it 0.2 to 0.7 eV under the highest, and with nitrogen can put it further. Its conduction edge passes over up to as many empty levels that are spread over fewer than ten atoms.", "run_times": ["r²SCAN and HSE06 on the channel's crystal (8 atoms): 8 s on 16 vCPUs (Intel Xeon).", "melt, quench and vibrations of the glass with PET-MAD, 6 runs (96 atoms): 1,964 to 2,461 s each on 4 vCPUs (AMD EPYC).", "r²SCAN relaxation of the glass in the DFT code, 6 runs (96 atoms): 124 to 821 s each on 16 vCPUs (AMD EPYC).", "levels of the glass in the DFT code, once with HSE06 and twice with dielectric-dependent PBE0, 6 runs (96 atoms): 454 to 756 s each on 16 vCPUs (AMD EPYC, Intel Xeon).", "melt and quench of the insulator on the channel with PET-MAD, 10 runs (276 atoms): 1,197 to 3,746 s each on 16 vCPUs (AMD EPYC, Intel Xeon).", "r²SCAN relaxation of the stack in the DFT code, 10 runs (372 atoms): 274 to 1,148 s each on 16 vCPUs (AMD EPYC, Intel Xeon)."]}